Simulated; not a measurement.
{"formula": "Ca2Pt3GaGe4", "space_group": "P-4m2", "property": "optical response and colour of a metal", "method": {"name": "r²SCAN", "program": "dft", "known_error": "In our tests on 21 metals, its reflectance near 633 nm missed the measured one by 4 percentage points in the median, but by 19 to 28 in copper, TiN and AuAl₂, and in an earlier test by 38 in VN."}, "notes": ["The spectrum is that of independent particles, without local fields or spin–orbit coupling. The free electrons' damping isn't calculated, but taken as 0.1 eV. The transitions between bands are smeared by 0.1 eV, and their lifetimes, which would smooth peaks and dips, are left out.", "A reflectance is a flat surface's at normal incidence, and the colour is that of its mirror reflection in daylight. They and ε are means over polarisations. The film is free-standing and has that mean ε, and the sunlight is AM1.5G. The sphere is far smaller than the wavelength, and a value for a range is a mean over photon energy.", "The lowest plasmon is taken as the first energy at which ε₁ rises through zero with an ε₂ under 2, or under 5 if that zero is sharp. The strongest peak of energy loss can lie far higher. Over 8 eV ε₁ often grazes zero, so the plasmon can be many eV wide, and another zero could have counted. Its energy hasn't been tested against measurement."], "structure": {"cell": {"a": 4.242, "c": 10.515}, "sites": [["Ca", "2g", 0, 0.5, 0.2509], ["Pt", "1a", 0, 0, 0], ["Pt", "2g", 0, 0.5, 0.6257], ["Ga", "1b", 0.5, 0.5, 0], ["Ge", "1c", 0.5, 0.5, 0.5], ["Ge", "1d", 0, 0, 0.5], ["Ge", "2g", 0, 0.5, 0.859]], "relaxed_in": "r²SCAN", "starting_structure": "a calculated one from the Alexandria database"}, "values": {"unscreened_plasma_energy_of_free_electrons_eV": 5.12, "least_unscreened_plasma_energy_over_polarisations_eV": 3.92, "polarisation_of_plasmon_and_onset": "across c", "lowest_plasmon_eV": 14.26, "interband_onset_eV": null, "reflectance_percent": {"450 nm": 48, "550 nm": 49, "633 nm": 54, "650 nm": 56}, "permittivity_at_633_nm": {"ε1": -4.2, "ε2": 14}, "interband_ε2": {"0.5 eV": 73, "0.75 eV": 41, "1 eV": 24, "1.25 eV": 15, "1.5 eV": 19, "2 eV": 13, "3 eV": 8.6, "5 eV": 6.7}, "plasmonic_quality_−ε1/ε2_at_633_nm": 0.3, "colour_CIELAB": {"L*": 76, "a*": 1, "b*": 2, "C*": 2}, "sunlight_absorbed_by_an_opaque_piece_percent": 39, "daylight_through_a_10_nm_film_percent": 32, "width_of_hyperbolic_range_eV": 0.0, "absorption_of_a_small_sphere_in_water_um2_per_um3": {"400 to 700 nm": 22, "700 to 1350 nm": 6.5}, "mean_interband_ε2_from_800_to_2500_nm": 31}, "ground_state": {"method": "r²SCAN", "program": "dft", "energy_above_hull_meV_per_atom": 46, "magnetic_order": "none"}, "notes_on_the_results": {"notes": ["The free electrons' plasma energy is 5.12 eV (5.6 across c and 3.9 along c). The plasmon is given for light polarised across c, where the crystal conducts best. That polarisation's ε₁ first rises through zero at 3.30 eV, but with an ε₂ of 8.0 that is too damped to count as a plasmon. The lowest zero that is sharp, or has little loss, is the plasmon at 14.26 eV.", "For light polarised across c, the ε₂ of the transitions between bands is already over 1 at 0.3 eV, the lowest energy that is looked at, so no onset is given. A clear window, in which it stays under 1 just above the plasmon, is looked for only where the plasmon lies under 5 eV.", "At 633 nm, depending on the polarisation, it reflects 53% across c and 58% along c, a contrast of 5 points.", "The absorption of a small sphere of it in water has no strong, clear peak between 0.5 and 5 eV, but rises to 60 μm² per μm³ by 5 eV. The sphere's plasmon needs ε₁ near −3.5 and a small ε₂.", "From 4.89 eV to 6.06 eV, ε₁ is negative for one polarisation and positive for another, and that is the widest of several such stretches. But to count as hyperbolic it has to be larger in size than ε₂ in both, and no such range is 0.05 eV wide. Within that stretch it comes nearest at 5.36 eV, where ε is 1.2 + 7.1i across c and −1.4 + 8.6i along c."]}, "run_times": {"this_property": ["r²SCAN single point with independent-particle optics (10 atoms, 300 k-points, 75-point k-mesh for the optics, 155 bands, k·p interpolation between the k-points): 83 s on 4 vCPUs (AMD EPYC)."]}}